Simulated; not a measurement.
{"formula": "Ca3AsCl3", "space_group": "Pm-3m", "property": "point defect", "of": {"defect": "Cr on Ca's site"}, "method": {"name": "r²SCAN+rVV10 supercell at one k-point, searched from several starting structures in PBEsol, corrected for its size, and set against HSE06's band edges", "program": "VASP 6.6.1, with our DFT code for the band edges and the permittivity, and pydefect 0.10.1 for the correction", "known_error": "Twenty-nine levels of Ti to Cu, nearly all in tetrahedral semiconductors, were 0.2 eV from measured ones on average, but both in gaps of over 3.5 eV were 0.8 too high; formation energies were 0.5 eV off for Schottky and Frenkel pairs, nearly all in halides, and a like calculation of neutral oxygen vacancies was 0.8 eV off."}, "notes": ["Charges from +4 to −2 were calculated, in a supercell of 56 atoms whose images lie 11.4 Å apart. There, at one k-point, VASP relaxed 35 defect structures with PBEsol, and then, with r²SCAN+rVV10, the best at each charge that the defect held. A relaxation stops, often at its first step in the second functional, once it is predicted to gain under 4 meV more in the first or 8 meV in the second, and that gain is counted. One that runs out of steps may have up to 50 meV left. The size correction (after Kumagai and Oba) uses a static permittivity of 9.4.", "The remaining notes are on the crystal's structure and ground state.", "The gap in r²SCAN+rVV10 is typically 20 to 30% too narrow, by our tests."], "caution": "Some of these results are doubtful; see the notes after them.", "structure": {"cell": {"a": 5.716}, "sites": [["Ca", "3c", 0, 0.5, 0.5], ["As", "1b", 0.5, 0.5, 0.5], ["Cl", "3d", 0.5, 0, 0]], "relaxed_in": "r²SCAN+rVV10", "starting_structure": "a calculated one from the Materials Project"}, "values": {"stable_charges": null, "transition_levels": null, "formation_energy_with_fermi_level_at_valence_band_top_eV": null, "formation_energy_with_fermi_level_in_mid_gap_eV": null}, "ground_state": {"method": "r²SCAN+rVV10", "program": "our DFT code", "energy_above_hull_meV_per_atom": 0, "magnetic_order": "none"}, "notes_on_the_results": {"notes": ["The band edges are HSE06's, by our DFT code, 2.7 eV apart. Aligned by the mean electrostatic potential, HSE06's valence-band top lies 0.29 eV below r²SCAN+rVV10's, and its conduction-band bottom 0.31 eV above r²SCAN+rVV10's, whose gap is 2.12 eV with the supercell's settings. Unless it is said below, a deep level stays put while those edges move, so its depth changes by that edge's shift.", "The defect's levels aren't settled, since at a charge of +4 a run didn't finish or didn't settle.", "The study goes on without counting those runs of the defect, so none of the numbers below is settled. That leaves no calculated state at a charge of +4, though one there may be stable. It may lie far lower, so any formation energy below may be far too high, and any charge beyond those that were calculated is a guess. As the Fermi level rises through the gap, the defect's charge goes from +1 to 0, then −1. (+1/0) lies 0.00 eV above the valence-band top and 2.73 eV below the conduction-band bottom. (0/−1) lies 1.66 eV above the valence-band top and 1.06 eV below the conduction-band bottom.", "At a charge of +1, with three unpaired electrons and 94% of the atoms' spin on one Cr, it has 4 Cl at 2.45 to 2.51 Å and 2 As at 2.71 Å, where Ca had 2 As at 2.86 Å and 4 Cl at 2.86 Å. At a charge of 0, with four unpaired electrons and 97% of the atoms' spin on one Cr, it has 4 Cl at 2.67 to 2.85 Å and 2 As at 2.68 Å, where Ca had 2 As at 2.86 Å and 4 Cl at 2.86 Å. At a charge of −1, with five unpaired electrons and 96% of the atoms' spin on one Cr, it has 2 As at 2.73 Å and 4 Cl at 2.97 to 3.01 Å, where Ca had 2 As at 2.86 Å and 4 Cl at 2.86 Å.", "Formation energy, not settled: 1.80 eV with the Fermi level in mid-gap (1.80 eV at the valence-band top and 0.73 eV at the conduction-band bottom), under the conditions of growth that favour the defect most, with chemical potentials, counted from the elements at 0 K, of 0.00 eV for Cr and −2.03 eV for Ca, in equilibrium with elemental Cr, solid CaCl₂ (structure by analogy) and solid CrAs from the Materials Project.", "At a charge of −1 the defect can capture a hole from the valence-band top, which frees 1.66 eV. Its luminescence isn't settled, since its levels aren't, so these numbers are only for information. The atoms then move, by 2.8 amu^½ Å in mass-weighted distance, and give 0.59 eV to phonons, so the emission peaks at 1.07 eV. Of that relaxation, 0.24 eV is the correction for the cell's size, mostly for the ions' polarisation beyond it. The motion and its forces are only those within the cell. By the forces that set off that motion, the phonons' mean energy is 25 meV, and so the Huang–Rhys factor is 24. That makes the band 0.29 eV wide at half its height in the cold, and 0.43 eV at 300 K. The two states' parabolas cross 0.48 eV up, which is the classical barrier to capture without light. Any error in HSE06's gap passes into these energies.", "Where Cr has a partly filled d or f shell, its levels are less sure, since r²SCAN misplaces such a shell. (+1/0) lies inside r²SCAN+rVV10's own valence band, and is in the gap only if it really stays put while that edge moves to HSE06's.", "Places off the site weren't searched at a charge of +4, and so small an ion may lie lower at one. Only the nearest neighbours are listed, so longer bonds may be left out."]}, "run_times": {"this_property": ["Our DFT code, r²SCAN single point, 2 runs (7 atoms): 3 s (54 k-points) and 5 s (256 k-points) on 4 vCPUs (Intel Xeon).", "Our DFT code, r²SCAN single point with band energies, 3 runs (7 atoms): from 3 s (54 k-points, bands at 3 k-points) to 6 s (54 k-points, bands at 36 k-points) on 4 vCPUs (Intel Xeon), summing to 13 s.", "Our DFT code, HSE06 single point (7 atoms, 54 k-points): 40 s on 16 vCPUs (Intel Xeon).", "Our DFT code, r²SCAN DFPT Γ-point phonons, permittivity and Born charges with their ground state (7 atoms, 5×5×5 k-mesh, 6×6×6 k-mesh for the field's response in a reduced basis): 52 s on 16 vCPUs (Intel Xeon).", "pydefect, finite-size charge corrections, 34 runs: 2 to 3 s each on 4 vCPUs (AMD EPYC), summing to 80 s.", "Its runs, timed or not, include those on the perfect crystal, and any on an element, but not those behind its hull of competing phases."]}}